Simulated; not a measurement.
{"formula": "Rh3As2", "space_group": "P2_1/m", "property": "plasma frequency and Fermi velocity", "method": {"name": "r²SCAN", "program": "The DFT code and BoltzTraP2 26.3.1", "known_error": "In our tests on 28 metals, its plasma frequencies missed the measured ones by 13% in the median and were mostly too high, most of all in the magnets Fe and FeSn, at 1.7 and 2.6 times the measured."}, "notes": ["BoltzTraP2 interpolated the bands from 320 irreducible k-points. The sums over the Fermi surface are at 300 K, without spin–orbit coupling. The plasma frequency is Drude's, unscreened. All electrons are taken to have one mean free path λ, which isn't calculated. Correlations that make electrons heavier are left out."], "caution": "The crystal's structure or ground state is in some doubt; see the notes after the results.", "values": {"plasma_frequency_eV": 3.13, "rms_fermi_velocity_1e5_m_per_s": 4.07, "resistivity_times_mean_free_path_1e-16_ohm_m2": 21.5, "lowest_plasma_frequency_eV": 2.7, "highest_plasma_frequency_eV": 3.42, "resistivity_times_mean_free_path_along_best_axis_1e-16_ohm_m2": 17.5, "resistivity_times_mean_free_path_along_worst_axis_1e-16_ohm_m2": 28.4}, "structure": {"cell": {"a": 6.034, "b": 3.794, "c": 7.874, "beta": 102.49}, "sites": [["Rh", "2e", 0.0235, 0.25, 0.124], ["Rh", "2e", 0.3564, 0.25, 0.885], ["Rh", "2e", 0.9543, 0.25, 0.6164], ["As", "2e", 0.7298, 0.25, 0.842], ["As", "2e", 0.7674, 0.25, 0.3187]], "relaxed_in": "r²SCAN", "starting_structure": "a calculated one from the Alexandria database"}, "ground_state": {"method": "r²SCAN", "program": "dft", "energy_above_hull_meV_per_atom": 91, "magnetic_order": "none"}, "notes_on_the_results": {"notes": ["The plasma frequency is 3.42 eV at 10° from the normal to the bc plane, 3.24 along b and 2.70 at 10° from c, with a root mean square of 3.13. On their own k-mesh, these sums have 0.40 states per eV and atom at the Fermi level.", "The resistivity times λ is 17.5 × 10⁻¹⁶ Ω m² at 12° from the normal to the bc plane, 21.1 along b and 28.4 at 12° from c, with a harmonic mean of 21.5.", "The remaining notes are on the crystal's structure and ground state.", "Another structure of this formula, one from Alexandria in space group P-4m2, lies 38 meV per atom below the crystal."]}, "run_times": {"this_property": ["r²SCAN single point with band energies, 3 runs (10 atoms, 270 k-points): from 9 s to 17 s (both of those: bands at 320 k-points) on 16 vCPUs, summing to 43 s.", "BoltzTraP2, band interpolation and Boltzmann transport, 2 runs (10 atoms, 5 bands): 3 s (126 irreducible k-points) and 3 s (320 irreducible k-points) on 4 vCPUs (AMD EPYC).", "Together these used 12 vCPU-minutes."]}}